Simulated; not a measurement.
{"property": "capture of carriers at a defect's level", "host": "zinc-blende GaP", "formula": "GaP", "space_group": "F-43m", "defect": "O on a site of P next to Zn on a site of Ga", "symbol": "O_P–Zn_Ga", "level": "(0/-1)", "series": ["Capture at the levels of O_P–Zn_Ga in zinc-blende GaP", "Capture at the (0/-1) level of O_P in zinc-blende GaP, alone and with a neighbouring defect", "Capture at the (0/-1) level of Zn_Ga in zinc-blende GaP, alone and with a neighbouring defect"], "method": "Every value is calculated by DFT, and not measured, in our plane-wave PAW DFT code. Each is under its method's name: the screened hybrid HSE06; DD-r²SCAN, which is r²SCAN with a share of 1/ε∞ = 0.107 of unscreened exact exchange; the middle-range hybrid HISS; or plain r²SCAN, whose gap is too narrow. The cell has 216 sites, on r²SCAN's lattice, with one mean-value k-point and smooth cutoffs centred on 510 eV (HSE06 and HISS) and 540 eV (DD-r²SCAN and r²SCAN). Each charge's start came from a search of many sites, shapes and spins in r²SCAN and HSE06, on an earlier build. HSE06 relaxed those starts. To find two states that a downhill path joins, one charge's structure is then given the other charge and relaxed. Each method relaxed both states at those spins, and followed each along the line through the minima, with closed shells kept unpolarised. Lower electronic states were searched for at both minima's structures, and not at the other points. The points take a looser SCF tolerance than the default, which moved a test's energy by under 0.2 meV. Where the carrier leaves its orbital on the defect, the difference of the two curves is extended as a straight line. Levels have Kumagai and Oba's correction (Phys. Rev. B 89, 195205), and count from that method's own band edges. The ions beyond the cell are added, as a second vibration that a point charge displaces, to the relaxation energies, Huang–Rhys factors, light, barriers and cross-sections. Cross-sections follow Alkauskas, Yan and Van de Walle (Phys. Rev. B 90, 075202), on each method's anharmonic curves. All take HSE06's electron–phonon coupling with the bands within 26 meV of the edge, uncorrected for the cell's charge, and a point charge's Sommerfeld factor at HSE06's harmonic mean mass. That analysis is by our own code. There is no spin–orbit coupling, dispersion term, vibrational entropy or narrowing of the gap by vibrations.", "lab_check": {"result": "This kind missed most of the marks that were set before it was compared with measurements. Only its levels passed. The figures are HSE06's, mostly for Si, Ge and GaN, and no gate oxide or silicon nitride was checked.", "levels": "Passed in HSE06 and DD-r²SCAN, and missed in the other two. 55 of 57 were found, and missed by 0.13 eV on average (10% of the gap), and by up to 0.67. DD-r²SCAN's missed by 0.13, HISS's by 0.18 and r²SCAN's by 0.28. Differences within a host missed by 0.14 eV, which is 90% of their mean size, though those over 0.2 eV had the right sign in 93% of pairs. The only three in oxides (Ga₂O₃ and ZnO) were all about 0.4 eV too shallow (34 to 71% of their depth). HSE06's gaps of GaN and AlN are 8% too narrow, and the other hybrids' 5 to 16% too wide. Oxides' gaps may be further off.", "relaxation_energies": "Missed. 20 were too large by 0.17 eV on average (53% of the measured mean), as an offset and not a factor, and the other hybrids' were larger still. In GaN about 0.07 eV of that comes from how the measured ones are defined. Changes within a host were good to 28%, and those over 0.1 eV had the right sign in 96% of pairs. Ten phonon energies were 37% too low, largely as they leave out the ions beyond the cell.", "light": "Missed. All 16 energies were too low, by 0.45 eV on average (17%; DD-r²SCAN's missed by 12% and HISS's by 11%) and by up to 1.3 in ZnO, though changes over 0.2 eV within a host all had the right sign. Ten widths in GaN were within 11% on average, but their order was unreliable.", "cross_sections": "Missed badly. 30 of 44 got a value. The 16 that release under three times their relaxation energy were off by a median factor of 10, and by up to 10⁵. The other 14 were off by a median factor of about 6,000, and by up to 10¹⁰ or more, nearly all too low, as were all 7 at attractive centres.", "barriers": "Missed. The cross-sections' own had a value for only 11, which missed by 0.02 eV on average, or as much as their size. Of the 16 classical barriers on the curves, 8 were under 0.1 eV, and the rest were 0.12 to 2.3 eV. So a high barrier or a small cross-section here doesn't show that the real capture is slow."}, "known_error": "A random sample, of 69 levels of 25 defects, was repeated in HSE06 in a cell about twice as large, at one k-point. In gaps over 2 eV the levels moved by 0.3% of the gap on average, the relaxation energies by 1.5% of their mean and the barriers by 5% of theirs. In narrower gaps those were 1.3%, 7% and 27%, the last mostly in a few cases. Cross-sections typically moved under twofold, but at worst by over 10⁵ (in Ge). By the later, fuller set of those repeats, about one in nine distances between the minima, and one in seven Huang–Rhys factors, moved by 10% or more. Searching 26 crossings in all coordinates changed their barriers by about 20% of their mean, and lowered 5 by over 0.1 eV. In a small cell, VASP's HSE06 repeated 172 sums of the two relaxation energies to 0.3% of their mean in the wider gaps, and to 0.5% in the narrower. In one more it ended in another electronic state, and was 55% higher. A barrier that rests on an extended curve is rough. Searching 61 defects again, with three times the random moves, found a lower state at 7 of their 183 stable charges (4%).", "definitions": "Q is the mass-weighted distance along the straight line from the higher charge's minimum (x = 0) to the lower's (x = 1). A charge's relaxation energy is its energy at the other's structure above its own minimum. Its phonon energy is from the cell's curvature along Q about that minimum, and its Huang–Rhys factor counts the phonons in its relaxation. A barrier on the curves is the least classical energy at which the two states meet, with the carrier at its band's edge. Tunnelling or a crossing off the line can make a real activation energy far lower, and a repulsive centre's field adds to it. Marcus's is (released − λ)²/4λ, for the mean relaxation energy λ, where the two are within twofold. A capture is inverted if it releases more than the final charge's relaxation energy. Light's energies are vertical ones, between the level and that band's edge. They're given where they lie in the gap and both charges keep the carrier on the defect, and don't show that it glows. A width is at half height, for a Gaussian. It takes one vibration along the line for all those in the cell, and so is narrower than they would give wherever soft and stiff ones both take part. A cross-section is for direct capture by many phonons alone, into one final structure, and is the coefficient over √(3kT/m), with the density-of-states mass. It leaves out capture through excited or hydrogen-like states, other vibrations, Auger capture and light, so a real one can be far larger. The carrier is taken to be in its band, though many oxides trap holes by themselves. A host's atom between the sites, with an empty site beside it, has sometimes just swung aside by about 1 Å, with its bonds whole. A small v is a vacancy.", "notes_with_values_in_HSE06_unless_they_name_another_method": ["Some of these results are doubtful; see the notes after them."], "band_gap_eV": {"HSE06": 2.26, "DD-r²SCAN": 2.35, "HISS": 2.54, "r²SCAN": 1.85}, "level_above_valence_band_eV": {"HSE06": 2.01, "DD-r²SCAN": 1.97, "HISS": 2.27, "r²SCAN": 1.66}, "distance_between_the_minima_u½Å": {"HSE06": 7.05, "DD-r²SCAN": 7.29, "HISS": 7.74, "r²SCAN": 6.86}, "longest_move_of_an_atom_Å": {"HSE06": 0.69, "DD-r²SCAN": 0.74, "HISS": 0.79, "r²SCAN": 0.68}, "part_of_each_relaxation_energy_from_ions_beyond_the_cell_eV": 0.02, "states": [{"charge": 0, "net_spin_μB": 0, "structure_in_HSE06": "One O lies 0.45 Å from a 4-fold site of P, with 3 Ga at 2.00 Å. One Zn lies 0.36 Å from a 4-fold site of Ga, with 3 P at 2.30 Å. Those two atoms are 3.16 Å apart.", "relaxation_energy_eV": {"HSE06": 0.71, "DD-r²SCAN": 0.74, "HISS": 0.82, "r²SCAN": 0.66}, "phonon_energy_meV": {"HSE06": 20, "DD-r²SCAN": 22, "HISS": 23, "r²SCAN": 20}, "Huang_Rhys_factor": {"HSE06": 34.0, "DD-r²SCAN": 34.0, "HISS": 35.0, "r²SCAN": 32.0}}, {"charge": -1, "net_spin_μB": 1, "structure_in_HSE06": "One O lies 0.51 Å from a 4-fold site of P, with 2 Ga at 1.92 Å and 1 Zn at 2.13 Å. One Zn lies on a 4-fold site of Ga, with 1 O at 2.13 Å and 3 P at 2.38 to 2.40 Å. Those two atoms are 2.13 Å apart.", "relaxation_is_a_rough_one_from_an_extended_curve_in": "HISS", "relaxation_energy_eV": {"HSE06": 0.13, "DD-r²SCAN": 0.17, "HISS": 0.24, "r²SCAN": 0.1}, "phonon_energy_meV": {"HSE06": 16, "DD-r²SCAN": 17, "HISS": 17, "r²SCAN": 16}, "Huang_Rhys_factor": {"HSE06": 6.8, "DD-r²SCAN": 8.9, "HISS": 13.0, "r²SCAN": 4.9}}], "electron_capture": {"reaction": "O_P–Zn_Ga(0) + e⁻ → O_P–Zn_Ga(-1)", "centre": "neutral", "energy_released_eV": {"HSE06": 0.25, "DD-r²SCAN": 0.38, "HISS": 0.27, "r²SCAN": 0.19}, "barrier_rests_on_an_extended_curve_in": "HISS and r²SCAN", "barrier_on_the_curves_eV": {"DD-r²SCAN": "not found, as the level stops moving", "HISS": 0.01, "r²SCAN": 0.08}, "emitted_light_eV": {"HSE06": 0.12, "DD-r²SCAN": 0.21, "r²SCAN": 0.09}, "absorbed_light_that_frees_the_carrier_eV": {"HSE06": 0.96, "DD-r²SCAN": 1.13, "HISS": 1.09, "r²SCAN": 0.85}, "direct_multiphonon_cross_section_at_300_K_cm²": {"HSE06": 7.8e-15, "HISS": 1e-13, "r²SCAN": 1.4e-14}, "its_range_among_the_hybrids_in_decades": 1.1, "in_HSE06": {"coupling_eV_per_u½Å": 0.012, "coupling_taken_at": "O_P–Zn_Ga(-1)", "Sommerfeld_factor_at_300_K": 1.0, "coefficient_at_300_K_cm³_per_s": 1.5e-07, "cross_section_cm²": {"150 K": 9.5e-15, "450 K": 8e-15}, "its_activation_energy_near_300_K_eV": 0.0}}, "hole_capture": {"reaction": "O_P–Zn_Ga(-1) + h⁺ → O_P–Zn_Ga(0)", "centre": "attractive", "energy_released_eV": {"HSE06": 2.01, "DD-r²SCAN": 1.97, "HISS": 2.27, "r²SCAN": 1.66}, "barrier_on_the_curves_eV": {"HSE06": "over 2.5", "DD-r²SCAN": "over 2.5", "HISS": "over 2.5", "r²SCAN": "over 2.5"}, "emitted_light_eV": {"HSE06": 1.3, "DD-r²SCAN": 1.23, "HISS": 1.45, "r²SCAN": 1.0}, "its_width_at_0_K_eV": {"HSE06": 0.14, "DD-r²SCAN": 0.14, "HISS": 0.14, "r²SCAN": 0.14}, "absorbed_light_that_frees_the_carrier_eV": {"HSE06": 2.14, "DD-r²SCAN": 2.14, "r²SCAN": 1.75}, "doubts_on_the_cross_section": "An attractive centre often captures much faster through its hydrogen-like states.", "direct_multiphonon_cross_section_at_300_K_cm²": {"HSE06": "under 1e-24", "DD-r²SCAN": "under 1e-24", "HISS": "under 1e-24", "r²SCAN": "under 1e-24"}, "in_HSE06": {"coupling_eV_per_u½Å": 0.0049, "coupling_taken_at": "O_P–Zn_Ga(0)", "Sommerfeld_factor_at_300_K": 6.8}}, "agreement_between_methods": {"the_level_lies": {"in the gap's upper half": "HSE06, DD-r²SCAN, HISS and r²SCAN"}, "the_lower_barrier_on_the_curves_is": {"the electron's": "HSE06, HISS and r²SCAN"}, "the_electron's_capture_is": {"inverted": "HSE06, DD-r²SCAN, HISS and r²SCAN"}, "the_hole's_capture_is": {"inverted": "HSE06, DD-r²SCAN, HISS and r²SCAN"}, "range_of_λ_among_the_hybrids_as_percent_of_its_mean": 23}, "atoms_in_HSE06": {"orbital_that_takes_the_carrier": "By Löwdin's projections at x = 0.5 and one k-point, which can make like atoms differ, it has 31% on Ga2 (mostly p), 8% on O1 (mostly s), 7% on Ga3 (mostly p) and 7% on Ga1 (mostly p), and 15% on the half of the atoms that is furthest from the defect.", "bonds_and_near_distances_that_change_most_Å_from_0_to_-1": ["O1–Zn1 3.162 → 2.134", "Ga2–O1 2.004 → 2.794", "P2–Zn1 2.302 → 2.404", "P1–Zn1 2.302 → 2.404", "Ga3–O1 2.004 → 1.922", "Ga1–O1 2.004 → 1.922"], "columns": "atom | place at x = 0, in Å from the defect's middle | move to x = 1, in Å | moments at x = 0 and 1, in μB | Bader charges likewise", "nearest_atoms": ["O1 | -0.91 0.91 -0.91 | 0.47 0.15 0.47 | 0.00 0.08 | -1.31 -1.32", "Zn1 | 0.91 -0.91 0.91 | -0.33 0.41 -0.33 | 0.00 0.02 | 0.69 0.84", "Ga1 | -1.92 1.92 0.49 | 0.13 0.03 0.10 | 0.00 0.03 | 1.19 1.22", "Ga2 | -1.92 -0.49 -1.92 | -0.05 -0.20 -0.05 | 0.00 0.36 | 1.19 0.76", "Ga3 | 0.49 1.92 -1.92 | 0.10 0.03 0.13 | 0.00 0.03 | 1.19 1.22", "P1 | 2.09 -2.09 -0.68 | -0.10 0.09 0.02 | 0.00 0.01 | -0.97 -0.96", "P2 | -0.68 -2.09 2.09 | 0.02 0.09 -0.10 | 0.00 0.01 | -0.97 -0.96", "P3 | 2.09 0.68 2.09 | -0.04 0.00 -0.04 | 0.00 0.00 | -0.97 -0.96"]}, "curves_in_HSE06": {"columns": "x | Q in u½Å | the cell's energy in eV above its own minimum, of O_P–Zn_Ga(0) | of O_P–Zn_Ga(-1). Brackets mark a point that the curve leaves out, as one charge's electrons are changing their state there or before it, and a dash one that wasn't obtained.", "points": ["-0.65 | -4.56 | 2.683 | 2.710", "-0.53 | -3.73 | 1.467 | 1.536", "-0.39 | -2.75 | 0.635 | 0.738", "-0.29 | -2.08 | 0.312 | 0.429", "0.00 | 0.00 | 0.000 | 0.104", "0.17 | 1.18 | 0.051 | 0.101", "0.33 | 2.35 | 0.162 | 0.117", "0.50 | 3.53 | 0.292 | 0.113", "0.67 | 4.70 | 0.420 | 0.079", "0.83 | 5.87 | 0.543 | 0.029", "1.00 | 7.05 | 0.686 | 0.000", "1.40 | 9.90 | 1.578 | 0.534", "1.60 | 11.27 | 2.804 | 1.629", "1.70 | 12.01 | 3.877 | 2.643"]}, "host_crystal": {"primitive_cell_Å": ["2.7260 -2.7260 0.0000", "-2.7260 0.0000 -2.7260", "2.7260 2.7260 0.0000"], "supercell_matrix": [[-3, -6, -3], [-3, 0, 3], [-3, 0, -3]], "nearest_image_Å": 16.4, "means_over_directions_in_r²SCAN": {"optical_permittivity": 9.38, "static_permittivity": 11.4, "mean_longitudinal_optical_phonon_meV": 49}, "masses_of_one_band_and_valley_in_HSE06": {"electron": {"density_of_states": 0.38, "harmonic_mean": 0.3}, "hole": {"density_of_states": 0.66, "harmonic_mean": 0.23}}}, "notes_on_the_results": {"notes_with_values_in_HSE06_unless_they_name_another_method": ["O_P–Zn_Ga(-1) is never the lowest charge (a negative U), by at least 0.05 eV: 0 and -2 are equal at 1.97 eV from the valence band's edge.", "In HSE06, DD-r²SCAN, HISS and r²SCAN an atom moves by over 0.6 Å, so one straight vibration describes the change only roughly.", "In DD-r²SCAN the level stops moving along the line before it reaches the conduction band. An excited state, which an extended curve may follow, or other motions could still take it there, so this doesn't show that electrons are captured slowly.", "In r²SCAN the bound on the hole's barrier holds only on this straight line. Two parabolas with the mean relaxation energy would cross at under half that height, so a bent path may be far lower.", "In this host bonds that should be equal can come out slightly unequal. "]}, "run_times": ["HSE06 relaxation and search for lower electronic states in our DFT code, 2 runs (216 atoms): 39 to 49 s each on one H200.", "HSE06 relaxation and search for lower electronic states in our DFT code (216 atoms): 52 s on one H100.", "HSE06 in our DFT code: both charges' relaxations, the points of both curves, and the searches for lower electronic states (216 atoms): 410 s on one H200.", "HSE06 relaxation of the perfect supercell, and band edges in the primitive cell, in our DFT code (216 atoms): 17 s on one H100.", "HSE06 electron–phonon couplings with the band edges in our DFT code (216 atoms): 601 s on one H200.", "DD-r²SCAN in our DFT code: both charges' relaxations, the points of both curves, and the searches for lower electronic states (216 atoms): 567 s on one H200.", "DD-r²SCAN relaxation of the perfect supercell, and band edges in the primitive cell, in our DFT code (216 atoms): 19 s on one H200.", "HISS in our DFT code: both charges' relaxations, the points of both curves, and the searches for lower electronic states (216 atoms): 584 s on one H100.", "HISS relaxation of the perfect supercell, and band edges in the primitive cell, in our DFT code (216 atoms): 28 s on one H200.", "r²SCAN in our DFT code: both charges' relaxations, the points of both curves, and the searches for lower electronic states (216 atoms): 1,498 s on 32 vCPUs (AMD EPYC).", "r²SCAN relaxation of the perfect supercell, and band edges in the primitive cell, in our DFT code (216 atoms): 44 s on 32 vCPUs (AMD EPYC)."]}